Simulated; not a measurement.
{"formula": "Sc2Cr2Ge2C", "space_group": "I4/mmm", "property": "altermagnetism and spin splitting", "method": {"name": "r²SCAN", "program": "dft", "known_error": "Its classing of a given order agreed with a second analysis for all 137 antiferromagnets in our tests, so it is as sure as the calculated order and structure."}, "notes": ["In the calculated order, spins are opposed in half of the Cr–Cr pairs at 2.81 Å and in half at 3.98 Å. The real crystal's pattern can be another.", "The remaining notes are on the crystal's structure and ground state.", "r²SCAN can give a metal moments that are too large, or that the real one lacks, and can choose the wrong order."], "caution": "The crystal's structure or ground state is in some doubt; see the notes after the results.", "structure": {"cell": {"a": 3.978, "c": 13.846}, "sites": [["Sc", "4e", 0, 0, 0.1635], ["Cr", "4c", 0, 0.5, 0], ["Ge", "4e", 0, 0, 0.3682], ["C", "2a", 0, 0, 0]], "relaxed_in": "r²SCAN", "starting_structure": "a calculated one from the Alexandria database"}, "values": {"is_altermagnet": false, "largest_spin_moment_within_a_sphere_μB": 2.12, "best_other_order_less_best_altermagnet_meV_per_magnetic_atom": -101}, "ground_state": {"method": "r²SCAN", "program": "dft", "energy_above_hull_meV_per_atom": 0, "magnetic_order": "antiferromagnetic"}, "notes_on_the_results": {"notes": ["It isn't an altermagnet, since a translation takes one spin's atoms to the other's, which makes the two spins' bands the same at every k-point. Of the orders that were searched, the best altermagnet lies 101 meV per Cr higher. That compares the best order of each sort on the structure and k-points of the search's rougher runs, and so leaves out what each gains by relaxing.", "The remaining notes are on the crystal's structure and ground state.", "In its magnetic order, a distortion shifts atoms by up to 0.03 Å, which is averaged out in the structure that is given."]}}